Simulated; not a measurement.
{"formula": "MgMoN2", "space_group": "P6_3/mmc", "property": "barrier to an ion's migration", "of": {"ion": "Mg", "charge": 2, "mechanism": "vacancy", "path": "the easiest"}, "method": {"name": "r²SCAN in a supercell, on paths from nudged elastic bands in the learned potential PET-MAD", "program": "The DFT code, with UPET 0.3.1 and ASE 3.30 for the paths", "known_error": "For doubly charged ions in crystals without moments we have compared only four barriers with measurements, which plain r²SCAN missed by 0.1 to 0.3 eV, three of them too low."}, "notes": ["The barrier is the least energy, above the lowest form of one isolated vacancy, at which the hops that were found join into an endless path. The energy to make the vacancy, its binding to other defects, and zero-point motion are left out.", "The supercell has 72 atoms and repeats every 8.7 Å, with the crystal's lattice held. The vacancy is made by removing Mg²⁺, against a uniform background charge, so no polaron goes with it.", "The potential's own values and the size corrections come from structures that the learned potential PET-MAD relaxed and DFT didn't. The potential was trained on r²SCAN, and has no notion of charge.", "Each energy has its own size correction, for the strain between the defect and its periodic copies, which the potential finds in a cell of 216 atoms. By a sum over point charges, the charge's interaction with its copies makes the barrier too high by about 1.1 eV divided by the static permittivity, which wasn't calculated.", "Fixed settings of the search for hops, unless a run says otherwise: BFGS relaxes the defect's forms to 0.015 eV/Å or for 150 steps, whichever comes first. A band starts with 5 to 9 images between its ends, and has springs of 1 eV/Å² and the improved tangent. FIRE moves it to 0.3 eV/Å or for 25 steps, and then, with its top image climbing and looser limits for the others, to 0.04 eV/Å or for 80 steps. A band that passes a resting place is split there. A top image that hasn't settled is then moved on its own, by BFGS. A hop is given up if its ends relax to other places, if over 0.12 eV/Å is left on its top image, or if an atom jumps over 2.2 Å between images. In a larger cell BFGS relaxes each form and saddle to 0.01 eV/Å or for 110 steps, with a saddle kept from moving along its band. Any band still running 120 minutes into the search is stopped, and so is any relaxation at 180 minutes.", "Fixed settings of DFT's correction of a hop: it takes up to 10 quasi-Newton steps, which start from the potential's force constants and move no atom over 0.2 Å. They end once the next is predicted to change the energy by under 0.02 eV, or 0.06 after the last that is allowed, and that change is added. A saddle whose first forces reach 0.15 eV/Å (rms) is also tested by a step off it, if any step is left."], "caution": "Some of these results are doubtful; see the notes after them.", "structure": {"cell": {"a": 2.909, "c": 10.527}, "sites": [["Mg", "2a", 0, 0, 0], ["Mo", "2c", "1/3", "2/3", 0.25], ["N", "4f", "1/3", "2/3", 0.6275]], "relaxed_in": "r²SCAN", "starting_structure": "a measured one from the Crystallography Open Database"}, "values": {"barrier_eV": 2.17, "path_crosses_the_crystal": "in the ab plane", "hops_calculated_in_DFT": [{"between": "two Mg sites", "length_Å": 2.91, "direction": "along a", "saddle_above_the_lowest_form_eV": 2.17}], "neighbours_of_the_moving_ion": {"at_the_limiting_saddle": "2 N at 1.83 Å, 4 more N at 2.54 Å and 2 Mg at 2.62 Å", "nearest_other_atom_there": "Mo at 2.78 Å", "nearest_N_there_had_they_not_moved": "1.58 Å", "nearest_N_when_it_is_on_its_lattice_site": "6 at 2.15 Å"}, "size_correction_in_the_barrier_eV": 0.01, "by_the_learned_potential_alone": {"barrier_eV": 2.04, "energies_along_the_limiting_hop_without_size_correction_eV": [0.0, 0.52, 1.52, 2.02, 1.58, 0.56, 0.0], "limiting_hop_bows_by_Å": 0.0}}, "ground_state": {"method": "r²SCAN", "program": "dft", "energy_above_hull_meV_per_atom": 0, "magnetic_order": "none"}, "notes_on_the_results": {"notes": ["On the potential's vacancy and saddle, r²SCAN found forces of 0.20 eV/Å (rms). Relaxing them in r²SCAN moved atoms by up to 0.02 Å. That took 1 step for the vacancy and 1 step for the saddle.", "No barrier is given for all three directions, since the search in the learned potential found no path in all three directions among the hops of up to 6.2 Å that it screened. It dropped 2 of those, for lying over about 5 eV halfway or for sliding to another resting place. Longer hops weren't tried.", "In the supercell the potential has 2.02 eV for the saddle that limits its own easiest path, and on the same structures, with no atom moved, a second potential, PET-OMat, has 2.11 eV.", "The search follows a limited number of forms and hops, and can miss a lower path. Of 3 candidate hops, 1 was followed to a saddle.", "The remaining notes are on the crystal's structure and ground state.", "At its size, the gap in r²SCAN is typically 20 to 40% too narrow, by our tests, and can be under half the real one."]}, "run_times": {"this_property": ["The learned potential PET-MAD, relaxations and nudged elastic bands for a vacancy's hops (71 atoms, at least 1 path, minima and saddles relaxed again with 215 atoms): 87 s on 16 vCPUs (AMD EPYC).", "The learned potential PET-MAD, finite-difference Hessian to precondition DFT's steps, 2 runs (71 atoms): 51 to 53 s each on 4 vCPUs (AMD EPYC).", "r²SCAN single point, 4 runs (71 atoms, 2×2×2 k-mesh, charged cell): 19 to 29 s each on 4 vCPUs (AMD EPYC), summing to 94 s.", "r²SCAN single point (71 atoms, 2×2×2 k-mesh, charged cell): 17 s on 16 vCPUs (Intel Xeon).", "Together these used 41 vCPU-minutes."]}}